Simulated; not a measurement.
{"formula": "Rb2CuCr4O14·2H2O", "space_group": "P-1", "property": "Bader charges", "method": {"name": "r²SCAN+U (U = 3 eV on Cu and 1 eV on Cr), with Bader's analysis of the density", "program": "our DFT code", "known_error": "In our tests on over 100 crystals, our DFT code's and VASP's mean charges of an element differed by 0.01 e in the median, and by about 0.3 e at most, in perchlorates, where our DFT code's match a calculation with all the electrons."}, "notes": ["Sites are numbered by element in the order of the structure's list, and are given only where an element's atoms differ by 0.05 e or more.", "A Bader charge is not an oxidation state: in a salt it's usually smaller, and in an alloy it also counts how the atoms share the space.", "Our own script averages the atoms' charges, and gives any maximum of the density on a bond between two like atoms of a non-metal or metalloid to those atoms.", "The remaining notes are on the crystal's structure and ground state.", "In our tests on ten oxides and oxychlorides of divalent Cu, the gap in r²SCAN with a U missed measured ones by 0.4 eV on average, and was from 1.0 too narrow to 0.4 too wide.", "r²SCAN+U can choose the wrong magnetic order, or give one to a crystal that really has none."], "caution": "The crystal's structure or ground state is in some doubt; see the notes after the results.", "structure": {"cell": {"a": 7.734, "b": 7.742, "c": 7.477, "alpha": 92.31, "beta": 89.76, "gamma": 121.58}, "sites": [["Rb", "2i", 0.2102, 0.72, 0.6767], ["Cu", "1a", 0, 0, 0], ["Cr", "2i", 0.3138, 0.5671, 0.1615], ["Cr", "2i", 0.2722, 0.2254, 0.6251], ["O", "2i", 0.151, 0.3428, 0.0823], ["O", "2i", 0.1315, 0.2982, 0.5465], ["O", "2i", 0.2059, 0.6416, 0.3001], ["O", "2i", 0.2227, 1.0005, 0.1188], ["O", "2i", 0.1562, 0.0596, 0.7801], ["O", "2i", 0.4136, 0.7252, 1.0035], ["O", "2i", 0.3381, 0.1207, 0.471], ["O", "2i", 0.5121, 0.5627, 0.2773], ["H", "2i", 0.2371, 0.0286, 0.2486], ["H", "2i", 0.3542, 0.1011, 0.0689]], "relaxed_in": "r²SCAN+U (U = 3 eV on Cu and 1 eV on Cr)", "starting_structure": "a measured one from the Crystallography Open Database"}, "values": {"mean_charges_e": {"Rb": 0.92, "Cu": 1.38, "Cr": 2.19, "O": -0.91, "H": 0.64}, "charges_of_unlike_sites_e": {"O1": -0.85, "O2": -0.78, "O3": -0.81, "O4": -1.19, "O5": -0.93, "O6": -0.88, "O7": -0.85, "O8": -0.99}, "mean_basin_volumes_Å3": {"Rb": 26.6, "Cu": 9.0, "Cr": 7.3, "O": 17.5, "H": 1.7}}, "ground_state": {"method": "r²SCAN+U", "program": "our DFT code", "energy_above_hull_meV_per_atom": 6, "magnetic_order": "ferromagnetic", "kind_of_order_is_decided_in_this_method": false}, "notes_on_the_results": {"notes": ["The remaining notes are on the crystal's structure and ground state.", "The crystal's relaxation moved far from the starting structure.", "Its cell's a ends 6% longer than in the measured structure from which it began, which is beyond the usual error.", "The magnetic order is undecided, since the lowest states are too close to rank with confidence. The spins lie 7.5 Å or more apart and hardly couple, so they would be paramagnetic at all but the lowest temperatures."]}, "run_times": {"this_property": ["Our DFT code, r²SCAN+U single point with Bader charges (27 atoms, 120 k-points, spin-polarised): 99 s on 16 vCPUs (AMD EPYC)."]}}